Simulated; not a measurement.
{"formula": "TiTaAl6", "space_group": "P4/mmm", "property": "orbital make-up of the electronic states", "method": {"name": "r²SCAN, with Löwdin's projections of the states", "program": "our DFT code", "known_error": "In our tests on 61 crystals, our DFT code and VASP agreed within 0.05 eV on a centre and 1 point on a share nine times in ten, but another choice of orbitals often changes a share by 10 to 60% of itself, and typically moves a centre by 0.1 eV, or by 0.3 for an early metal's d and 0.7 for a metal's p."}, "notes": ["Our DFT code projects the states on free atoms' orbitals, made orthogonal by Löwdin's method, and our own script averages over energy, so counts and shares are approximate.", "A shell's centre is the mean energy of the middle 80% of its filled states, over all its element's atoms, and its marks are the means around their 10% and 90% points. Its count includes its share of the bonds, so a formally empty shell has one too.", "Energies are from the Fermi level, and states are counted down to −17 eV. A shell may have gaps between its marks, so its centre is a mean and needn't be a level. Weight in a distant band can pull a mark far out, and the centre too.", "Densities of states are of both spins, and are converged to about 5%, except beside narrow peaks and in dips. Those at the Fermi level are averaged over about 0.1 eV, so beside a steep edge they take in its tail.", "The rest of the states lies in shells that aren't named, such as most elements' outer s, or in no orbital, as between the atoms. Most metals' empty p shells aren't projected on, so their neighbours' counts and shares take in part of that weight.", "These states are calculated without spin–orbit coupling, which would split Ta 5d."], "structure": {"cell": {"a": 3.825, "c": 8.557}, "sites": [["Ti", "1a", 0, 0, 0], ["Ta", "1d", 0.5, 0.5, 0.5], ["Al", "1b", 0, 0, 0.5], ["Al", "1c", 0.5, 0.5, 0], ["Al", "4i", 0, 0.5, 0.2491]], "relaxed_in": "r²SCAN", "starting_structure": "a calculated one from the Materials Project"}, "values": {"filled_shells": {"Ti 3d": {"electrons_per_atom": 3.2, "centre_eV": -1.49, "lower_mark_eV": -4.3, "upper_mark_eV": -0.3}, "Ta 5d": {"electrons_per_atom": 4.5, "centre_eV": -2.34, "lower_mark_eV": -5.6, "upper_mark_eV": -0.6}, "Al 3p": {"electrons_per_atom": 2.2, "centre_eV": -3.83, "lower_mark_eV": -8.0, "upper_mark_eV": -1.1}}, "states_at_the_fermi_level_per_eV_per_atom": 0.25, "mean_states_per_eV_per_atom_in_ranges_from_the_fermi_level": {"−1.5 to 0 eV": 0.5, "−0.3 to 0 eV": 0.28, "0 to 0.3 eV": 0.26, "0 to 1.5 eV": 0.32}, "shares_at_the_fermi_level_percent": {"Ti 3d": 42, "Ta 5d": 28, "Al 3p": 24, "the rest": 6}, "states_at_the_fermi_level_per_eV_per_atom_of_its_element": {"Ti 3d": 0.83, "Ta 5d": 0.56, "Al 3p": 0.079}}, "ground_state": {"method": "r²SCAN", "program": "our DFT code", "energy_above_hull_meV_per_atom": 2, "magnetic_order": "none"}, "notes_on_the_results": {"notes": ["Within 1.5 eV of the Fermi level the density of states, per eV and atom and averaged over about 0.1 eV, is highest (0.74) at the lower end of that range. Within 1.5 eV of the Fermi level it is lowest (0.10) at +0.65 eV."]}, "run_times": {"this_property": ["Our DFT code, r²SCAN single point with density of states (8 atoms, 324 k-points, 2,312-point k-mesh for the density of states): 23 s on 4 vCPUs (AMD EPYC)."]}}